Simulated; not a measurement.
{"formula": "KN2SO2F5", "space_group": "P2_1/m", "property": "Bader charges", "method": {"name": "r²SCAN+rVV10, with Bader's analysis of the density", "program": "our DFT code", "known_error": "In our tests on over 100 crystals, our DFT code's and VASP's mean charges of an element differed by 0.01 e in the median, and by about 0.3 e at most, in perchlorates, where our DFT code's match a calculation with all the electrons."}, "notes": ["Sites are numbered by element in the order of the structure's list, and are given only where an element's atoms differ by 0.05 e or more.", "A Bader charge is not an oxidation state: in a salt it's usually smaller, and in an alloy it also counts how the atoms share the space.", "Our own script averages the atoms' charges, and gives any maximum of the density on a bond between two like atoms of a non-metal or metalloid to those atoms.", "The remaining notes are on the crystal's structure and ground state.", "The gap in r²SCAN+rVV10 is typically 20 to 30% too narrow, by our tests."], "values": {"mean_charges_e": {"K": 0.91, "N": 0.05, "S": 3.58, "O": -0.58, "F": -0.69}, "charges_of_unlike_sites_e": {"N1": -0.54, "N2": 0.64}, "mean_basin_volumes_Å3": {"K": 19.1, "N": 9.0, "S": 3.5, "O": 14.0, "F": 13.7}}, "structure": {"cell": {"a": 5.091, "b": 5.287, "c": 10.544, "beta": 101.68}, "sites": [["K", "2e", 0.0386, 0.25, 0.1545], ["N", "2e", 0.297, 0.25, 0.8305], ["N", "2e", 0.515, 0.25, 0.9227], ["S", "2e", 0.3283, 0.25, 0.6729], ["O", "2e", 0.4705, 0.25, 0.0352], ["O", "2e", 0.7504, 0.25, 0.9053], ["F", "2e", 0.3313, 0.25, 0.5224], ["F", "4f", 0.0993, 0.0368, 0.643], ["F", "4f", 0.4471, 0.5318, 0.3118]], "relaxed_in": "r²SCAN+rVV10", "starting_structure": "a measured one from the Crystallography Open Database"}, "ground_state": {"method": "r²SCAN+rVV10", "program": "our DFT code", "energy_above_hull_meV_per_atom": 296, "magnetic_order": "none"}, "run_times": {"this_property": ["Our DFT code, r²SCAN+rVV10 single point with Bader charges (22 atoms, 144 k-points): 22 s on 16 vCPUs (AMD EPYC)."]}}